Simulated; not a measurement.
{"formula": "LaTiIr", "space_group": "P4/nmm", "property": "electric field gradients and quadrupole couplings", "method": {"name": "r²SCAN", "program": "dft", "known_error": "These runs use's own PAW data, which differ from the ground state's."}, "notes": ["The gradients are for atoms at rest. Vzz is the tensor's principal value of largest size. A coupling is the size of eQVzz/h, for the isotope's tabulated quadrupole moment Q (Stone, IAEA, INDC(NDS)-0833, 2021).", "Spin–orbit coupling is left out, which can move the gradients at and beside Ir. In our tests it moved some heavy elements' by next to nothing, and Bi's in Bi₂Se₃ by over half."], "caution": "Some of these results are doubtful; see the notes after them.", "structure": {"origin_choice": 2, "cell": {"a": 4.482, "c": 6.667}, "sites": [["La", "2c", 0.25, 0.25, 0.3661], ["Ti", "2a", 0.75, 0.25, 0], ["Ir", "2c", 0.25, 0.25, 0.8108]], "relaxed_in": "r²SCAN", "starting_structure": "a calculated one from the Alexandria database"}, "values": {"sites": {"La": {"Vzz_1e21_V_per_m2": 2.23, "asymmetry": 0.0, "isotope": "139La", "quadrupole_coupling_size_MHz": 11.1, "highest_NQR_line_MHz": 2.38}, "Ti": {"Vzz_1e21_V_per_m2": 3.17, "asymmetry": 0.0, "isotope": "49Ti", "quadrupole_coupling_size_MHz": 18.9, "highest_NQR_line_MHz": 4.05}, "Ir": {"Vzz_1e21_V_per_m2": 15.2, "asymmetry": 0.0, "Vzz_axis": "along c", "isotope": "191Ir", "quadrupole_coupling_size_MHz": 301, "highest_NQR_line_MHz": 150}}}, "ground_state": {"method": "r²SCAN", "program": "dft", "energy_above_hull_meV_per_atom": 15, "magnetic_order": "none"}, "notes_on_the_results": {"notes": ["By Löwdin's projections in the DFT code, Ir's d orbitals hold 8.03 electrons, and dxy + dx²−y² − (dxz + dyz)/2 − dz² is −0.08, with z along the axis of Vzz. These counts move charge from anions to cations, so they compare only between sites with like neighbours, and to about 0.03 electron. A positive imbalance makes Vzz more positive, but uneven p orbitals, which aren't counted, often outweigh it.", "The gradient at Ir is less sure than the known error says.", "At La and Ti, a coarser mesh of k-points may change the gradient by up to a quarter, or by 0.04 × 10²¹ V/m² where it is small."]}, "run_times": {"this_property": ["r²SCAN single point with electric field gradients (6 atoms, 2,916 k-points): 47 s on 4 vCPUs (Intel Xeon).", "r²SCAN single point with electric field gradients on a coarser k-mesh as a check (6 atoms, 1,372 k-points): 37 s on 4 vCPUs (Intel Xeon).", "r²SCAN single point (6 atoms, 640 k-points): 19 s on 4 vCPUs (AMD EPYC).", "Together these used 6.9 vCPU-minutes."]}}